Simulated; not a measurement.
{"material": "amorphous B₀.₇Sc₀.₃O₀.₉₁N₀.₃₉ on GaN", "family": "amorphous insulators on GaN and silicon carbide", "design": {"channel": "GaN", "host": "B", "guest": "Sc", "share": 0.3, "nitrogen": 0.3}, "what": "one periodic stack of amorphous B₀.₇Sc₀.₃O₀.₉₁N₀.₃₉ and GaN(0001), with two interfaces", "formula": "Ga120Sc18B42H18N146O60", "method": "Quenched from the melt with the learned potential PET-MAD, and partly relaxed in r²SCAN with the channel's inner planes held. The barriers use this stack's line-up, HSE06 edges for the channel, and dielectric-dependent PBE0 edges for the vibrating glass. The channel is two mirrored halves, whose backs are capped with hydrogen and face each other across a gap.", "check_against_measurements": {"summary": "Barriers for holes were compared with 18 photoemission values from three groups, mostly of simple oxides on GaN. A change of insulator within one group's values was 0.63 eV off, against 1.03 eV for predicting no change, but among the metal oxides alone it was hardly better than predicting no change. Barriers for electrons failed the same check (1.6 eV off, no better than no change), and oxynitrides, the interface's own dipole and the other properties are unchecked.", "properties": {"barrier for holes": {"bar": "missed, with an error in a change of 0.63 eV, where 0.5 was allowed and predicting no change gives 1.03", "least_change_taken_as_resolved": "0.65 eV"}}, "failed": {"barrier for electrons": "an error in a change of 1.63 eV, against a bar of 0.50 and 1.60 for predicting no change"}}, "known_limit": "Against 12 measured cases on GaN and SiC, ten of this method's conduction edges were within about 0.8 eV, as often high as low. MgO's was about 3 eV too low, and that of an oxide of Al and Ti 1.5 eV too high. So a change in the barrier for electrons between insulators was no better than predicting none.", "caveats": ["By our own rule, a cell is partly crystallised if its cations' strongest Bragg peak is over half a perfect crystal's. Glassy ones have 0.15 to 0.4 of it, and some lie between.", "The hybrid's gaps of these glasses can miss those of real films by about 2 eV either way. Silica's is 9.9 eV against a measured 8.9 (Afanas'ev and Stesmans, 2000), and MgO's barriers on GaN are 2.3 eV for holes and 0.1 for electrons, against a measured 1.2 and 2.8 (Supardan and colleagues, 2019)."], "quench_ps": 13.8, "partly_crystallised": false, "strongest_bragg_peak_of_the_cations": 0.148, "barriers_ev": {"electrons": 3.772, "holes": -0.755}, "r2scan_gap_at_one_k_point_ev": 0.132, "largest_force_left_ev_angstrom": 1.209, "structure_from_learned_potential": {"lattice_angstrom": [[9.567, 5.524, 0.0], [-9.567, 5.524, 0.0], [0.0, 0.0, 47.338]], "sites_fractional": [["Ga", 0.9966, 0.4971, 0.5857], ["Ga", 0.1649, 0.8332, 0.5907], ["Ga", 0.9932, 0.9984, 0.5895], ["Ga", 0.1767, 0.3344, 0.5911], ["Ga", 0.3334, 0.6676, 0.5914], ["Ga", 0.3278, 0.1669, 0.593], ["Ga", 0.4995, 0.5054, 0.5934], ["Ga", 0.6668, 0.835, 0.5945], ["Ga", 0.5006, 0.0119, 0.5927], ["Ga", 0.6467, 0.3083, 0.5944], ["Ga", 0.8245, 0.6593, 0.5928], ["Ga", 0.8273, 0.1657, 0.5912], ["N", 0.163, 0.6661, 0.5785], ["N", 0.3284, 0.9992, 0.5788], ["N", 0.1622, 0.1615, 0.5778], ["N", 0.3359, 0.5051, 0.5775], ["N", 0.5003, 0.8391, 0.581], ["N", 0.4961, 0.335, 0.5806], ["N", 0.666, 0.6696, 0.5779], ["N", 0.8276, 0.0004, 0.5784], ["N", 0.6683, 0.1653, 0.5757], ["N", 0.823, 0.488, 0.5816], ["N", 0.9945, 0.8281, 0.5803], ["N", 0.0032, 0.3315, 0.5809], ["Ga", 0.1682, 0.6681, 0.5365], ["Ga", 0.3338, 0.0007, 0.5375], ["Ga", 0.1671, 0.1659, 0.537], ["Ga", 0.3349, 0.5011, 0.5371], ["Ga", 0.5016, 0.8351, 0.5386], ["Ga", 0.4997, 0.3342, 0.5385], ["Ga", 0.6659, 0.6674, 0.5376], ["Ga", 0.8311, 0.9992, 0.5373], ["Ga", 0.6666, 0.1666, 0.5362], ["Ga", 0.8294, 0.498, 0.5378], ["Ga", 0.9989, 0.8323, 0.5377], ["Ga", 0.0004, 0.3309, 0.5372], ["N", 0.0, 0.5, 0.5243], ["N", 0.1667, 0.8333, 0.5243], ["N", 0.0, 0.0, 0.5243], ["N", 0.1667, 0.3333, 0.5243], ["N", 0.3333, 0.6667, 0.5243], ["N", 0.3333, 0.1667, 0.5243], ["N", 0.5, 0.5, 0.5243], ["N", 0.6667, 0.8333, 0.5243], ["N", 0.5, 0.0, 0.5243], ["N", 0.6667, 0.3333, 0.5243], ["N", 0.8333, 0.6667, 0.5243], ["N", 0.8333, 0.1667, 0.5243], ["Ga", 0.0, 0.5, 0.483], ["Ga", 0.1667, 0.8333, 0.483], ["Ga", 0.0, 0.0, 0.483], ["Ga", 0.1667, 0.3333, 0.483], ["Ga", 0.3333, 0.6667, 0.483], ["Ga", 0.3333, 0.1667, 0.483], ["Ga", 0.5, 0.5, 0.483], ["Ga", 0.6667, 0.8333, 0.483], ["Ga", 0.5, 0.0, 0.483], ["Ga", 0.6667, 0.3333, 0.483], ["Ga", 0.8333, 0.6667, 0.483], ["Ga", 0.8333, 0.1667, 0.483], ["N", 0.1667, 0.6667, 0.4695], ["N", 0.3333, 1.0, 0.4695], ["N", 0.1667, 0.1667, 0.4695], ["N", 0.3333, 0.5, 0.4695], ["N", 0.5, 0.8333, 0.4695], ["N", 0.5, 0.3333, 0.4695], ["N", 0.6667, 0.6667, 0.4695], ["N", 0.8333, 1.0, 0.4695], ["N", 0.6667, 0.1667, 0.4695], ["N", 0.8333, 0.5, 0.4695], ["N", 0.0, 0.8333, 0.4695], ["N", 1.0, 0.3333, 0.4695], ["Ga", 0.1667, 0.6667, 0.4281], ["Ga", 0.3333, 1.0, 0.4281], ["Ga", 0.1667, 0.1667, 0.4281], ["Ga", 0.3333, 0.5, 0.4281], ["Ga", 0.5, 0.8333, 0.4281], ["Ga", 0.5, 0.3333, 0.4281], ["Ga", 0.6667, 0.6667, 0.4281], ["Ga", 0.8333, 1.0, 0.4281], ["Ga", 0.6667, 0.1667, 0.4281], ["Ga", 0.8333, 0.5, 0.4281], ["Ga", 0.0, 0.8333, 0.4281], ["Ga", 1.0, 0.3333, 0.4281], ["N", 0.0, 0.5, 0.4146], ["N", 0.1667, 0.8333, 0.4146], ["N", 0.0, 0.0, 0.4146], ["N", 0.1667, 0.3333, 0.4146], ["N", 0.3333, 0.6667, 0.4146], ["N", 0.3333, 0.1667, 0.4146], ["N", 0.5, 0.5, 0.4146], ["N", 0.6667, 0.8333, 0.4146], ["N", 0.5, 0.0, 0.4146], ["N", 0.6667, 0.3333, 0.4146], ["N", 0.8333, 0.6667, 0.4146], ["N", 0.8333, 0.1667, 0.4146], ["Ga", 0.0, 0.5, 0.3732], ["Ga", 0.1667, 0.8333, 0.3732], ["Ga", 0.0, 0.0, 0.3732], ["Ga", 0.1667, 0.3333, 0.3732], ["Ga", 0.3333, 0.6667, 0.3732], ["Ga", 0.3333, 0.1667, 0.3732], ["Ga", 0.5, 0.5, 0.3732], ["Ga", 0.6667, 0.8333, 0.3732], ["Ga", 0.5, 0.0, 0.3732], ["Ga", 0.6667, 0.3333, 0.3732], ["Ga", 0.8333, 0.6667, 0.3732], ["Ga", 0.8333, 0.1667, 0.3732], ["N", 0.1667, 0.6667, 0.3597], ["N", 0.3333, 1.0, 0.3597], ["N", 0.1667, 0.1667, 0.3597], ["N", 0.3333, 0.5, 0.3597], ["N", 0.5, 0.8333, 0.3597], ["N", 0.5, 0.3333, 0.3597], ["N", 0.6667, 0.6667, 0.3597], ["N", 0.8333, 1.0, 0.3597], ["N", 0.6667, 0.1667, 0.3597], ["N", 0.8333, 0.5, 0.3597], ["N", 0.0, 0.8333, 0.3597], ["N", 1.0, 0.3333, 0.3597], ["H", 0.3333, 1.0, 0.3382], ["H", 0.1667, 0.1667, 0.3382], ["H", 0.3333, 0.5, 0.3382], ["H", 0.5, 0.8333, 0.3382], ["H", 0.6667, 0.6667, 0.3382], ["H", 0.6667, 0.1667, 0.3382], ["H", 0.8333, 0.5, 0.3382], ["H", 0.0, 0.8333, 0.3382], ["H", 1.0, 0.3333, 0.3382], ["Ga", 0.0052, 0.5055, 0.0068], ["Ga", 0.1721, 0.8401, 0.9987], ["Ga", 0.0037, 0.0016, 0.0025], ["Ga", 0.1749, 0.3382, 0.0064], ["Ga", 0.3394, 0.6764, 0.0004], ["Ga", 0.3423, 0.1685, 0.9996], ["Ga", 0.5044, 0.502, 0.9979], ["Ga", 0.6729, 0.8336, 0.0021], ["Ga", 0.5105, 0.9963, 0.996], ["Ga", 0.6725, 0.3429, 0.9998], ["Ga", 0.8384, 0.669, 0.0002], ["Ga", 0.834, 0.1653, 0.0077], ["N", 0.1691, 0.6722, 0.0139], ["N", 0.3454, 0.0015, 0.0118], ["N", 0.173, 0.1696, 0.0137], ["N", 0.3389, 0.5075, 0.0129], ["N", 0.5077, 0.837, 0.0141], ["N", 0.5051, 0.3374, 0.0134], ["N", 0.6698, 0.6645, 0.0133], ["N", 0.8407, 0.0046, 0.0164], ["N", 0.669, 0.1714, 0.012], ["N", 0.838, 0.5012, 0.015], ["N", 0.0039, 0.8357, 0.0138], ["N", 0.0042, 0.3353, 0.0127], ["Ga", 0.1688, 0.6698, 0.0558], ["Ga", 0.3356, 0.0001, 0.0539], ["Ga", 0.1678, 0.1652, 0.0559], ["Ga", 0.337, 0.5034, 0.0555], ["Ga", 0.5014, 0.8351, 0.0551], ["Ga", 0.5003, 0.3342, 0.0547], ["Ga", 0.6669, 0.6658, 0.0548], ["Ga", 0.8338, 0.9984, 0.0571], ["Ga", 0.6635, 0.1666, 0.0551], ["Ga", 0.8319, 0.5002, 0.0562], ["Ga", 0.0005, 0.8327, 0.0551], ["Ga", 0.0006, 0.3337, 0.0574], ["N", 0.0, 0.5, 0.0684], ["N", 0.1667, 0.8333, 0.0684], ["N", 0.0, 0.0, 0.0684], ["N", 0.1667, 0.3333, 0.0684], ["N", 0.3333, 0.6667, 0.0684], ["N", 0.3333, 0.1667, 0.0684], ["N", 0.5, 0.5, 0.0684], ["N", 0.6667, 0.8333, 0.0684], ["N", 0.5, 0.0, 0.0684], ["N", 0.6667, 0.3333, 0.0684], ["N", 0.8333, 0.6667, 0.0684], ["N", 0.8333, 0.1667, 0.0684], ["Ga", 0.0, 0.5, 0.1097], ["Ga", 0.1667, 0.8333, 0.1097], ["Ga", 0.0, 0.0, 0.1097], ["Ga", 0.1667, 0.3333, 0.1097], ["Ga", 0.3333, 0.6667, 0.1097], ["Ga", 0.3333, 0.1667, 0.1097], ["Ga", 0.5, 0.5, 0.1097], ["Ga", 0.6667, 0.8333, 0.1097], ["Ga", 0.5, 0.0, 0.1097], ["Ga", 0.6667, 0.3333, 0.1097], ["Ga", 0.8333, 0.6667, 0.1097], ["Ga", 0.8333, 0.1667, 0.1097], ["N", 0.1667, 0.6667, 0.1233], ["N", 0.3333, 1.0, 0.1233], ["N", 0.1667, 0.1667, 0.1233], ["N", 0.3333, 0.5, 0.1233], ["N", 0.5, 0.8333, 0.1233], ["N", 0.5, 0.3333, 0.1233], ["N", 0.6667, 0.6667, 0.1233], ["N", 0.8333, 1.0, 0.1233], ["N", 0.6667, 0.1667, 0.1233], ["N", 0.8333, 0.5, 0.1233], ["N", 0.0, 0.8333, 0.1233], ["N", 1.0, 0.3333, 0.1233], ["Ga", 0.1667, 0.6667, 0.1646], ["Ga", 0.3333, 1.0, 0.1646], ["Ga", 0.1667, 0.1667, 0.1646], ["Ga", 0.3333, 0.5, 0.1646], ["Ga", 0.5, 0.8333, 0.1646], ["Ga", 0.5, 0.3333, 0.1646], ["Ga", 0.6667, 0.6667, 0.1646], ["Ga", 0.8333, 1.0, 0.1646], ["Ga", 0.6667, 0.1667, 0.1646], ["Ga", 0.8333, 0.5, 0.1646], ["Ga", 0.0, 0.8333, 0.1646], ["Ga", 1.0, 0.3333, 0.1646], ["N", 0.0, 0.5, 0.1781], ["N", 0.1667, 0.8333, 0.1781], ["N", 0.0, 0.0, 0.1781], ["N", 0.1667, 0.3333, 0.1781], ["N", 0.3333, 0.6667, 0.1781], ["N", 0.3333, 0.1667, 0.1781], ["N", 0.5, 0.5, 0.1781], ["N", 0.6667, 0.8333, 0.1781], ["N", 0.5, 0.0, 0.1781], ["N", 0.6667, 0.3333, 0.1781], ["N", 0.8333, 0.6667, 0.1781], ["N", 0.8333, 0.1667, 0.1781], ["Ga", 0.0, 0.5, 0.2195], ["Ga", 0.1667, 0.8333, 0.2195], ["Ga", 0.0, 0.0, 0.2195], ["Ga", 0.1667, 0.3333, 0.2195], ["Ga", 0.3333, 0.6667, 0.2195], ["Ga", 0.3333, 0.1667, 0.2195], ["Ga", 0.5, 0.5, 0.2195], ["Ga", 0.6667, 0.8333, 0.2195], ["Ga", 0.5, 0.0, 0.2195], ["Ga", 0.6667, 0.3333, 0.2195], ["Ga", 0.8333, 0.6667, 0.2195], ["Ga", 0.8333, 0.1667, 0.2195], ["N", 0.1667, 0.6667, 0.233], ["N", 0.3333, 1.0, 0.233], ["N", 0.1667, 0.1667, 0.233], ["N", 0.3333, 0.5, 0.233], ["N", 0.5, 0.8333, 0.233], ["N", 0.5, 0.3333, 0.233], ["N", 0.6667, 0.6667, 0.233], ["N", 0.8333, 1.0, 0.233], ["N", 0.6667, 0.1667, 0.233], ["N", 0.8333, 0.5, 0.233], ["N", 0.0, 0.8333, 0.233], ["N", 1.0, 0.3333, 0.233], ["H", 0.3333, 1.0, 0.2545], ["H", 0.1667, 0.1667, 0.2545], ["H", 0.3333, 0.5, 0.2545], ["H", 0.5, 0.8333, 0.2545], ["H", 0.6667, 0.6667, 0.2545], ["H", 0.6667, 0.1667, 0.2545], ["H", 0.8333, 0.5, 0.2545], ["H", 0.0, 0.8333, 0.2545], ["H", 1.0, 0.3333, 0.2545], ["Sc", 0.8894, 0.2224, 0.6674], ["O", 0.4237, 0.5753, 0.8987], ["O", 0.341, 0.1856, 0.9617], ["N", 0.5452, 0.1555, 0.6239], ["N", 0.9437, 0.9968, 0.785], ["B", 0.0231, 0.5654, 0.9173], ["Sc", 0.7853, 0.3216, 0.7899], ["O", 0.5468, 0.0591, 0.8581], ["N", 0.1689, 0.7303, 0.7788], ["N", 0.3693, 0.1672, 0.7344], ["O", 0.0885, 0.9436, 0.6649], ["B", 0.1414, 0.5528, 0.6967], ["N", 0.601, 0.4218, 0.8961], ["B", 0.7007, 0.9198, 0.8625], ["O", 0.1854, 0.5089, 0.9524], ["O", 0.0968, 0.7642, 0.7205], ["B", 0.5498, 0.0829, 0.9374], ["N", 0.7242, 0.8278, 0.6348], ["O", 0.26, 0.3398, 0.6251], ["B", 0.3516, 0.1386, 0.8545], ["O", 0.1675, 0.9249, 0.915], ["N", 0.5614, 0.2196, 0.773], ["N", 0.0211, 0.0788, 0.8433], ["B", 0.8184, 0.5168, 0.9509], ["B", 0.6868, 0.9702, 0.948], ["N", 0.133, 0.9253, 0.7733], ["Sc", 0.6342, 0.8906, 0.6772], ["O", 0.5447, 0.6581, 0.742], ["O", 0.1695, 0.8917, 0.962], ["O", 0.3319, 0.4553, 0.7483], ["O", 0.9004, 0.2455, 0.7138], ["O", 0.4922, 0.5757, 0.8535], ["Sc", 0.5099, 0.3366, 0.9347], ["B", 0.8344, 0.6287, 0.8063], ["O", 0.466, 0.7004, 0.6783], ["B", 0.0406, 0.9697, 0.7766], ["Sc", 0.4216, 0.3938, 0.8767], ["B", 0.2042, 0.4121, 0.7637], ["Sc", 0.8786, 0.8867, 0.823], ["O", 0.2133, 0.2793, 0.8197], ["Sc", 0.2903, 0.4894, 0.653], ["B", 0.439, 0.1589, 0.6455], ["B", 0.6523, 0.9589, 0.8063], ["O", 0.6304, 0.5137, 0.6902], ["O", 0.9902, 0.0186, 0.9631], ["N", 0.705, 0.9187, 0.8309], ["O", 0.7654, 0.4015, 0.6839], ["O", 0.849, 0.0194, 0.6674], ["B", 0.135, 0.8875, 0.649], ["B", 0.7098, 0.4324, 0.8787], ["N", 0.3677, 0.8193, 0.8421], ["Sc", 0.1745, 0.0914, 0.9349], ["O", 0.4777, 0.5466, 0.7883], ["Sc", 0.4128, 0.5543, 0.7087], ["B", 0.2179, 0.6476, 0.9499], ["B", 0.0902, 0.7906, 0.7871], ["N", 0.8238, 0.0317, 0.8764], ["O", 0.183, 0.6614, 0.6785], ["N", 0.587, 0.0151, 0.956], ["B", 0.4584, 0.5567, 0.7614], ["Sc", 0.1584, 0.1679, 0.655], ["O", 0.5624, 0.9549, 0.6414], ["N", 0.7197, 0.8816, 0.9651], ["O", 0.3046, 0.6479, 0.6295], ["O", 0.3928, 0.0376, 0.6662], ["B", 0.5163, 0.4057, 0.6752], ["N", 0.6482, 0.1546, 0.6731], ["Sc", 0.2556, 0.8726, 0.7462], ["B", 0.9953, 0.6374, 0.7142], ["O", 0.5841, 0.8408, 0.7885], ["B", 0.5088, 0.6648, 0.8769], ["B", 0.2278, 0.6509, 0.7686], ["B", 0.1692, 0.1877, 0.8409], ["B", 0.2786, 0.1684, 0.7165], ["B", 0.1, 0.4796, 0.8065], ["O", 0.6955, 0.3946, 0.9612], ["O", 0.322, 0.7108, 0.7456], ["O", 0.0801, 0.304, 0.6589], ["B", 0.648, 0.2873, 0.6734], ["O", 0.1063, 0.2793, 0.762], ["O", 0.3087, 0.9981, 0.8538], ["N", 0.6601, 0.0885, 0.7975], ["N", 0.5291, 0.2934, 0.6638], ["O", 0.4817, 0.4888, 0.9595], ["N", 0.0169, 0.5119, 0.7135], ["B", 0.1559, 0.8308, 0.9359], ["O", 0.8619, 0.643, 0.963], ["O", 0.466, 0.9738, 0.7617], ["O", 0.1941, 0.1651, 0.6985], ["O", 0.978, 0.0278, 0.6281], ["N", 0.5971, 0.8066, 0.878], ["O", 0.5097, 0.1487, 0.9226], ["N", 0.968, 0.3536, 0.81], ["B", 0.7566, 0.516, 0.6934], ["B", 0.2562, 0.6997, 0.8363], ["B", 0.92, 0.6932, 0.8678], ["O", 0.3139, 0.1432, 0.6326], ["O", 0.0023, 0.2695, 0.8652], ["O", 0.7988, 0.4964, 0.8033], ["B", 0.5592, 0.0862, 0.7781], ["O", 0.744, 0.6781, 0.8121], ["O", 0.4722, 0.9252, 0.6954], ["B", 0.5037, 0.0422, 0.6806], ["O", 0.3329, 0.7431, 0.9652], ["Sc", 0.0875, 0.9458, 0.8751], ["N", 0.1911, 0.5164, 0.7804], ["O", 0.2166, 0.485, 0.6972], ["B", 0.4682, 0.2034, 0.7539], ["O", 0.3153, 0.3045, 0.9176], ["O", 0.0563, 0.7476, 0.8729], ["O", 0.8319, 0.5469, 0.8684], ["O", 0.7133, 0.3081, 0.8679], ["O", 0.8502, 0.3615, 0.7502], ["O", 0.8876, 0.4964, 0.9295], ["Sc", 0.3361, 0.4843, 0.9333], ["O", 0.9755, 0.7433, 0.8063], ["O", 0.0461, 0.5063, 0.8955], ["N", 0.151, 0.571, 0.8312], ["B", 0.8075, 0.1138, 0.7211], ["Sc", 0.0273, 0.2037, 0.7996], ["B", 0.8536, 0.9537, 0.6428], ["N", 0.8148, 0.0339, 0.9305], ["B", 0.8794, 0.0353, 0.904], ["O", 0.5407, 0.5793, 0.6305], ["B", 0.9255, 0.3821, 0.7277], ["O", 0.4906, 0.237, 0.8508], ["O", 0.7827, 0.176, 0.6297], ["N", 0.1357, 0.6896, 0.9333], ["O", 0.8825, 0.7929, 0.8622], ["N", 0.7153, 0.9826, 0.7218], ["B", 0.6345, 0.1086, 0.6403], ["B", 0.8564, 0.9736, 0.9532], ["Sc", 0.9771, 0.429, 0.8571], ["B", 0.9488, 0.132, 0.8608], ["Sc", 0.5393, 0.8476, 0.7482], ["B", 0.6825, 0.6774, 0.6338], ["O", 0.1784, 0.826, 0.6319], ["O", 0.3962, 0.4114, 0.6775], ["O", 0.011, 0.0438, 0.9059], ["O", 0.864, 0.6201, 0.707], ["B", 0.588, 0.1979, 0.8589], ["N", 0.2576, 0.181, 0.8631], ["Sc", 0.5686, 0.6856, 0.8175], ["B", 0.4099, 0.9534, 0.8509], ["Sc", 0.3451, 0.7988, 0.6587], ["O", 0.7822, 0.6386, 0.6312]]}, "structure_after_r2scan": {"lattice_angstrom": [[9.567, 5.524, 0.0], [-9.567, 5.524, 0.0], [0.0, 0.0, 47.338]], "sites_fractional": [["Ga", 0.9955, 0.4984, 0.5867], ["Ga", 0.1631, 0.8336, 0.5922], ["Ga", 0.9906, 0.0025, 0.5907], ["Ga", 0.176, 0.3381, 0.5919], ["Ga", 0.3342, 0.6709, 0.5936], ["Ga", 0.33, 0.1682, 0.5929], ["Ga", 0.4993, 0.5078, 0.5935], ["Ga", 0.6638, 0.8365, 0.5947], ["Ga", 0.5034, 0.0098, 0.5967], ["Ga", 0.6455, 0.3138, 0.5943], ["Ga", 0.825, 0.6632, 0.593], ["Ga", 0.8259, 0.1709, 0.5925], ["N", 0.1621, 0.6675, 0.5793], ["N", 0.3292, 0.9978, 0.5802], ["N", 0.1618, 0.1641, 0.5785], ["N", 0.3355, 0.5083, 0.5781], ["N", 0.4984, 0.8376, 0.5804], ["N", 0.4941, 0.3383, 0.5794], ["N", 0.6664, 0.6722, 0.5778], ["N", 0.8254, 0.004, 0.5786], ["N", 0.6653, 0.1657, 0.5765], ["N", 0.8233, 0.492, 0.5812], ["N", 0.9952, 0.833, 0.5805], ["N", 0.0021, 0.3335, 0.5804], ["Ga", 0.1685, 0.6684, 0.5374], ["Ga", 0.3346, 0.0003, 0.5387], ["Ga", 0.1669, 0.1663, 0.5377], ["Ga", 0.3351, 0.502, 0.5378], ["Ga", 0.5009, 0.8351, 0.5392], ["Ga", 0.4993, 0.3348, 0.5384], ["Ga", 0.6658, 0.6678, 0.5379], ["Ga", 0.8304, 0.9996, 0.5379], ["Ga", 0.6656, 0.1656, 0.5372], ["Ga", 0.8293, 0.4983, 0.5381], ["Ga", 0.9993, 0.8333, 0.5383], ["Ga", 0.0001, 0.3311, 0.5377], ["N", 0.0, 0.5, 0.5243], ["N", 0.1667, 0.8333, 0.5243], ["N", 0.0, 0.0, 0.5243], ["N", 0.1667, 0.3333, 0.5243], ["N", 0.3333, 0.6667, 0.5243], ["N", 0.3333, 0.1667, 0.5243], ["N", 0.5, 0.5, 0.5243], ["N", 0.6667, 0.8333, 0.5243], ["N", 0.5, 0.0, 0.5243], ["N", 0.6667, 0.3333, 0.5243], ["N", 0.8333, 0.6667, 0.5243], ["N", 0.8333, 0.1667, 0.5243], ["Ga", 0.0, 0.5, 0.483], ["Ga", 0.1667, 0.8333, 0.483], ["Ga", 0.0, 0.0, 0.483], ["Ga", 0.1667, 0.3333, 0.483], ["Ga", 0.3333, 0.6667, 0.483], ["Ga", 0.3333, 0.1667, 0.483], ["Ga", 0.5, 0.5, 0.483], ["Ga", 0.6667, 0.8333, 0.483], ["Ga", 0.5, 0.0, 0.483], ["Ga", 0.6667, 0.3333, 0.483], ["Ga", 0.8333, 0.6667, 0.483], ["Ga", 0.8333, 0.1667, 0.483], ["N", 0.1667, 0.6667, 0.4695], ["N", 0.3333, 1.0, 0.4695], ["N", 0.1667, 0.1667, 0.4695], ["N", 0.3333, 0.5, 0.4695], ["N", 0.5, 0.8333, 0.4695], ["N", 0.5, 0.3333, 0.4695], ["N", 0.6667, 0.6667, 0.4695], ["N", 0.8333, 1.0, 0.4695], ["N", 0.6667, 0.1667, 0.4695], ["N", 0.8333, 0.5, 0.4695], ["N", 0.0, 0.8333, 0.4695], ["N", 1.0, 0.3333, 0.4695], ["Ga", 0.1667, 0.6667, 0.4281], ["Ga", 0.3333, 1.0, 0.4281], ["Ga", 0.1667, 0.1667, 0.4281], ["Ga", 0.3333, 0.5, 0.4281], ["Ga", 0.5, 0.8333, 0.4281], ["Ga", 0.5, 0.3333, 0.4281], ["Ga", 0.6667, 0.6667, 0.4281], ["Ga", 0.8333, 1.0, 0.4281], ["Ga", 0.6667, 0.1667, 0.4281], ["Ga", 0.8333, 0.5, 0.4281], ["Ga", 0.0, 0.8333, 0.4281], ["Ga", 1.0, 0.3333, 0.4281], ["N", 0.0, 0.5, 0.4146], ["N", 0.1667, 0.8333, 0.4146], ["N", 0.0, 0.0, 0.4146], ["N", 0.1667, 0.3333, 0.4146], ["N", 0.3333, 0.6667, 0.4146], ["N", 0.3333, 0.1667, 0.4146], ["N", 0.5, 0.5, 0.4146], ["N", 0.6667, 0.8333, 0.4146], ["N", 0.5, 0.0, 0.4146], ["N", 0.6667, 0.3333, 0.4146], ["N", 0.8333, 0.6667, 0.4146], ["N", 0.8333, 0.1667, 0.4146], ["Ga", 0.0, 0.5, 0.3732], ["Ga", 0.1667, 0.8333, 0.3732], ["Ga", 0.0, 0.0, 0.3732], ["Ga", 0.1667, 0.3333, 0.3732], ["Ga", 0.3333, 0.6667, 0.3732], ["Ga", 0.3333, 0.1667, 0.3732], ["Ga", 0.5, 0.5, 0.3732], ["Ga", 0.6667, 0.8333, 0.3732], ["Ga", 0.5, 0.0, 0.3732], ["Ga", 0.6667, 0.3333, 0.3732], ["Ga", 0.8333, 0.6667, 0.3732], ["Ga", 0.8333, 0.1667, 0.3732], ["N", 0.1667, 0.6667, 0.3597], ["N", 0.3333, 1.0, 0.3597], ["N", 0.1667, 0.1667, 0.3597], ["N", 0.3333, 0.5, 0.3597], ["N", 0.5, 0.8333, 0.3597], ["N", 0.5, 0.3333, 0.3597], ["N", 0.6667, 0.6667, 0.3597], ["N", 0.8333, 1.0, 0.3597], ["N", 0.6667, 0.1667, 0.3597], ["N", 0.8333, 0.5, 0.3597], ["N", 0.0, 0.8333, 0.3597], ["N", 1.0, 0.3333, 0.3597], ["H", 0.3333, 1.0, 0.3382], ["H", 0.1667, 0.1667, 0.3382], ["H", 0.3333, 0.5, 0.3382], ["H", 0.5, 0.8333, 0.3382], ["H", 0.6667, 0.6667, 0.3382], ["H", 0.6667, 0.1667, 0.3382], ["H", 0.8333, 0.5, 0.3382], ["H", 0.0, 0.8333, 0.3382], ["H", 1.0, 0.3333, 0.3382], ["Ga", 0.0134, 0.5007, 0.9997], ["Ga", 0.1754, 0.8391, 0.9994], ["Ga", 0.0023, 0.0008, 0.0012], ["Ga", 0.1732, 0.3389, 0.002], ["Ga", 0.3391, 0.6709, 0.9981], ["Ga", 0.3379, 0.1689, 0.9968], ["Ga", 0.5062, 0.501, 0.9969], ["Ga", 0.6691, 0.8303, 0.0017], ["Ga", 0.5057, 0.9973, 0.9965], ["Ga", 0.6757, 0.3447, 0.9978], ["Ga", 0.842, 0.6668, 0.999], ["Ga", 0.8332, 0.1626, 0.0065], ["N", 0.1718, 0.6684, 0.013], ["N", 0.3451, 0.0068, 0.0126], ["N", 0.171, 0.1703, 0.0129], ["N", 0.3396, 0.5041, 0.0125], ["N", 0.5019, 0.8341, 0.0134], ["N", 0.5058, 0.3356, 0.0122], ["N", 0.6724, 0.6635, 0.013], ["N", 0.8372, 0.0009, 0.0163], ["N", 0.6692, 0.1714, 0.0117], ["N", 0.8455, 0.4997, 0.0132], ["N", 0.0062, 0.8354, 0.0132], ["N", 0.0029, 0.3311, 0.0133], ["Ga", 0.1677, 0.6676, 0.0545], ["Ga", 0.3357, 0.0018, 0.0538], ["Ga", 0.1679, 0.1666, 0.0546], ["Ga", 0.3359, 0.502, 0.0544], ["Ga", 0.4996, 0.8339, 0.0544], ["Ga", 0.5002, 0.3336, 0.0535], ["Ga", 0.6672, 0.6651, 0.0543], ["Ga", 0.8338, 0.9986, 0.0566], ["Ga", 0.6641, 0.1672, 0.0545], ["Ga", 0.8347, 0.4998, 0.0544], ["Ga", 0.0007, 0.8328, 0.0545], ["Ga", 0.0013, 0.3345, 0.0559], ["N", 0.0, 0.5, 0.0684], ["N", 0.1667, 0.8333, 0.0684], ["N", 0.0, 0.0, 0.0684], ["N", 0.1667, 0.3333, 0.0684], ["N", 0.3333, 0.6667, 0.0684], ["N", 0.3333, 0.1667, 0.0684], ["N", 0.5, 0.5, 0.0684], ["N", 0.6667, 0.8333, 0.0684], ["N", 0.5, 0.0, 0.0684], ["N", 0.6667, 0.3333, 0.0684], ["N", 0.8333, 0.6667, 0.0684], ["N", 0.8333, 0.1667, 0.0684], ["Ga", 0.0, 0.5, 0.1097], ["Ga", 0.1667, 0.8333, 0.1097], ["Ga", 0.0, 0.0, 0.1097], ["Ga", 0.1667, 0.3333, 0.1097], ["Ga", 0.3333, 0.6667, 0.1097], ["Ga", 0.3333, 0.1667, 0.1097], ["Ga", 0.5, 0.5, 0.1097], ["Ga", 0.6667, 0.8333, 0.1097], ["Ga", 0.5, 0.0, 0.1097], ["Ga", 0.6667, 0.3333, 0.1097], ["Ga", 0.8333, 0.6667, 0.1097], ["Ga", 0.8333, 0.1667, 0.1097], ["N", 0.1667, 0.6667, 0.1233], ["N", 0.3333, 1.0, 0.1233], ["N", 0.1667, 0.1667, 0.1233], ["N", 0.3333, 0.5, 0.1233], ["N", 0.5, 0.8333, 0.1233], ["N", 0.5, 0.3333, 0.1233], ["N", 0.6667, 0.6667, 0.1233], ["N", 0.8333, 1.0, 0.1233], ["N", 0.6667, 0.1667, 0.1233], ["N", 0.8333, 0.5, 0.1233], ["N", 0.0, 0.8333, 0.1233], ["N", 1.0, 0.3333, 0.1233], ["Ga", 0.1667, 0.6667, 0.1646], ["Ga", 0.3333, 1.0, 0.1646], ["Ga", 0.1667, 0.1667, 0.1646], ["Ga", 0.3333, 0.5, 0.1646], ["Ga", 0.5, 0.8333, 0.1646], ["Ga", 0.5, 0.3333, 0.1646], ["Ga", 0.6667, 0.6667, 0.1646], ["Ga", 0.8333, 1.0, 0.1646], ["Ga", 0.6667, 0.1667, 0.1646], ["Ga", 0.8333, 0.5, 0.1646], ["Ga", 0.0, 0.8333, 0.1646], ["Ga", 1.0, 0.3333, 0.1646], ["N", 0.0, 0.5, 0.1781], ["N", 0.1667, 0.8333, 0.1781], ["N", 0.0, 0.0, 0.1781], ["N", 0.1667, 0.3333, 0.1781], ["N", 0.3333, 0.6667, 0.1781], ["N", 0.3333, 0.1667, 0.1781], ["N", 0.5, 0.5, 0.1781], ["N", 0.6667, 0.8333, 0.1781], ["N", 0.5, 0.0, 0.1781], ["N", 0.6667, 0.3333, 0.1781], ["N", 0.8333, 0.6667, 0.1781], ["N", 0.8333, 0.1667, 0.1781], ["Ga", 0.0, 0.5, 0.2195], ["Ga", 0.1667, 0.8333, 0.2195], ["Ga", 0.0, 0.0, 0.2195], ["Ga", 0.1667, 0.3333, 0.2195], ["Ga", 0.3333, 0.6667, 0.2195], ["Ga", 0.3333, 0.1667, 0.2195], ["Ga", 0.5, 0.5, 0.2195], ["Ga", 0.6667, 0.8333, 0.2195], ["Ga", 0.5, 0.0, 0.2195], ["Ga", 0.6667, 0.3333, 0.2195], ["Ga", 0.8333, 0.6667, 0.2195], ["Ga", 0.8333, 0.1667, 0.2195], ["N", 0.1667, 0.6667, 0.233], ["N", 0.3333, 1.0, 0.233], ["N", 0.1667, 0.1667, 0.233], ["N", 0.3333, 0.5, 0.233], ["N", 0.5, 0.8333, 0.233], ["N", 0.5, 0.3333, 0.233], ["N", 0.6667, 0.6667, 0.233], ["N", 0.8333, 1.0, 0.233], ["N", 0.6667, 0.1667, 0.233], ["N", 0.8333, 0.5, 0.233], ["N", 0.0, 0.8333, 0.233], ["N", 1.0, 0.3333, 0.233], ["H", 0.3333, 1.0, 0.2545], ["H", 0.1667, 0.1667, 0.2545], ["H", 0.3333, 0.5, 0.2545], ["H", 0.5, 0.8333, 0.2545], ["H", 0.6667, 0.6667, 0.2545], ["H", 0.6667, 0.1667, 0.2545], ["H", 0.8333, 0.5, 0.2545], ["H", 0.0, 0.8333, 0.2545], ["H", 1.0, 0.3333, 0.2545], ["Sc", 0.8757, 0.2316, 0.6691], ["O", 0.4499, 0.64, 0.9056], ["O", 0.3254, 0.1918, 0.9593], ["N", 0.5427, 0.1804, 0.6237], ["N", 0.9497, 0.0098, 0.7865], ["B", 0.0132, 0.5819, 0.9088], ["Sc", 0.7592, 0.3211, 0.7884], ["O", 0.5397, 0.0201, 0.8579], ["N", 0.1258, 0.7108, 0.7675], ["N", 0.3552, 0.133, 0.7304], ["O", 0.0662, 0.9451, 0.664], ["B", 0.1187, 0.5035, 0.6966], ["N", 0.5911, 0.4027, 0.8912], ["B", 0.7058, 0.9281, 0.8606], ["O", 0.1226, 0.4699, 0.9597], ["O", 0.1369, 0.7559, 0.7036], ["B", 0.5288, 0.0754, 0.9383], ["N", 0.7135, 0.8275, 0.6348], ["O", 0.2443, 0.3544, 0.6272], ["B", 0.3254, 0.0657, 0.8641], ["O", 0.1422, 0.9078, 0.9206], ["N", 0.5346, 0.2101, 0.7725], ["N", 0.0165, 0.0424, 0.8497], ["B", 0.8173, 0.5188, 0.9479], ["B", 0.6748, 0.9692, 0.9489], ["N", 0.0886, 0.9033, 0.7608], ["Sc", 0.6084, 0.8922, 0.6763], ["O", 0.5401, 0.6595, 0.7478], ["O", 0.2241, 0.8776, 0.9631], ["O", 0.332, 0.4547, 0.7533], ["O", 0.8763, 0.2354, 0.716], ["O", 0.4554, 0.5503, 0.8601], ["Sc", 0.5152, 0.3487, 0.9309], ["B", 0.7947, 0.6204, 0.8032], ["O", 0.4366, 0.7002, 0.6818], ["B", 0.0236, 0.9693, 0.7716], ["Sc", 0.4031, 0.3581, 0.8699], ["B", 0.2098, 0.4121, 0.7704], ["Sc", 0.8752, 0.8748, 0.8205], ["O", 0.2374, 0.2628, 0.8399], ["Sc", 0.2847, 0.4982, 0.657], ["B", 0.4342, 0.1809, 0.6456], ["B", 0.6609, 0.9773, 0.8061], ["O", 0.6486, 0.5337, 0.6896], ["O", 0.9774, 0.0105, 0.9634], ["N", 0.7346, 0.9559, 0.8297], ["O", 0.7653, 0.4042, 0.6828], ["O", 0.8229, 0.023, 0.6667], ["B", 0.1102, 0.8818, 0.6499], ["B", 0.6929, 0.3963, 0.8747], ["N", 0.3778, 0.785, 0.8375], ["Sc", 0.1947, 0.1167, 0.9251], ["O", 0.4451, 0.5671, 0.7954], ["Sc", 0.4013, 0.5611, 0.715], ["B", 0.1863, 0.6101, 0.9501], ["B", 0.0443, 0.7705, 0.7755], ["N", 0.8166, 0.0297, 0.8787], ["O", 0.1436, 0.5673, 0.6702], ["N", 0.5704, 0.0096, 0.9567], ["B", 0.4496, 0.5638, 0.7679], ["Sc", 0.1451, 0.1718, 0.6547], ["O", 0.5683, 0.9799, 0.6341], ["N", 0.7059, 0.8758, 0.9646], ["O", 0.3167, 0.6696, 0.6315], ["O", 0.3795, 0.0553, 0.6643], ["B", 0.5244, 0.4278, 0.6769], ["N", 0.6315, 0.1564, 0.6721], ["Sc", 0.2466, 0.8722, 0.7407], ["B", 0.0115, 0.6336, 0.7071], ["O", 0.5921, 0.8533, 0.7904], ["B", 0.5081, 0.6643, 0.879], ["B", 0.2012, 0.639, 0.763], ["B", 0.1638, 0.1423, 0.8535], ["B", 0.2729, 0.1559, 0.7136], ["B", 0.072, 0.4765, 0.8026], ["O", 0.6935, 0.3955, 0.9593], ["O", 0.3143, 0.7041, 0.7432], ["O", 0.0635, 0.2921, 0.6627], ["B", 0.6399, 0.2942, 0.6738], ["O", 0.1462, 0.2821, 0.7793], ["O", 0.2969, 0.9317, 0.8605], ["N", 0.6464, 0.0945, 0.7972], ["N", 0.5258, 0.3094, 0.665], ["O", 0.4859, 0.4943, 0.9586], ["N", 0.0064, 0.4979, 0.7127], ["B", 0.1627, 0.8173, 0.9377], ["O", 0.8669, 0.6431, 0.962], ["O", 0.4407, 0.9608, 0.7638], ["O", 0.1957, 0.1704, 0.6965], ["O", 0.9625, 0.0362, 0.6283], ["N", 0.6076, 0.7922, 0.8681], ["O", 0.4892, 0.1412, 0.9233], ["N", 0.9434, 0.3502, 0.8068], ["B", 0.7689, 0.527, 0.6917], ["B", 0.2496, 0.6784, 0.8326], ["B", 0.8984, 0.648, 0.8692], ["O", 0.3106, 0.166, 0.6317], ["O", 0.9834, 0.2419, 0.8536], ["O", 0.756, 0.4867, 0.8025], ["B", 0.5368, 0.0804, 0.7789], ["O", 0.7159, 0.6775, 0.8126], ["O", 0.4471, 0.9272, 0.6916], ["B", 0.4832, 0.0486, 0.6781], ["O", 0.3286, 0.6818, 0.9592], ["Sc", 0.0345, 0.9048, 0.8832], ["N", 0.1645, 0.5109, 0.7771], ["O", 0.2052, 0.457, 0.7036], ["B", 0.4468, 0.1845, 0.7518], ["O", 0.3288, 0.3341, 0.9132], ["O", 0.0068, 0.6916, 0.8882], ["O", 0.8181, 0.5065, 0.8636], ["O", 0.69, 0.271, 0.8647], ["O", 0.8212, 0.3682, 0.7483], ["O", 0.8723, 0.5027, 0.9243], ["Sc", 0.3505, 0.5126, 0.9334], ["O", 0.9349, 0.7303, 0.7959], ["O", 0.0346, 0.4894, 0.8924], ["N", 0.1256, 0.5671, 0.8278], ["B", 0.7786, 0.1032, 0.7215], ["Sc", 0.0107, 0.1994, 0.8091], ["B", 0.8372, 0.9585, 0.6431], ["N", 0.805, 0.0406, 0.9325], ["B", 0.8696, 0.0418, 0.9063], ["O", 0.5446, 0.5769, 0.6303], ["B", 0.9028, 0.3774, 0.728], ["O", 0.4521, 0.1761, 0.8547], ["O", 0.7868, 0.2085, 0.6298], ["N", 0.1279, 0.6731, 0.9321], ["O", 0.8886, 0.7536, 0.8571], ["N", 0.6848, 0.9721, 0.7203], ["B", 0.632, 0.1305, 0.639], ["B", 0.846, 0.9719, 0.954], ["Sc", 0.9626, 0.4124, 0.8542], ["B", 0.9375, 0.1079, 0.8604], ["Sc", 0.529, 0.8448, 0.7519], ["B", 0.6834, 0.6812, 0.634], ["O", 0.1558, 0.8172, 0.634], ["O", 0.4096, 0.4401, 0.6811], ["O", 0.0017, 0.0505, 0.9087], ["O", 0.8878, 0.6339, 0.7024], ["B", 0.5655, 0.1542, 0.8587], ["N", 0.2289, 0.0993, 0.8766], ["Sc", 0.5511, 0.713, 0.8248], ["B", 0.406, 0.908, 0.8514], ["Sc", 0.2879, 0.766, 0.6666], ["O", 0.7901, 0.6516, 0.6312]]}, "definitions": "The barrier for holes is the channel's valence edge less the insulator's, and that for electrons is the insulator's conduction edge less the channel's. By our own rule, the glass's valence edge passes over one filled level for every 20 anions, which in oxides usually puts it 0.2 to 0.7 eV under the highest, and with nitrogen can put it further. Its conduction edge passes over up to as many empty levels that are spread over fewer than ten atoms.", "run_times": ["r²SCAN and HSE06 on the channel's crystal (4 atoms): 11 s on 16 vCPUs (Intel Xeon).", "melt, quench and vibrations of the glass with PET-MAD, 6 runs (129 atoms): 2,625 to 3,085 s each on 4 vCPUs (AMD EPYC).", "r²SCAN relaxation of the glass in the DFT code, 6 runs (129 atoms): 164 to 560 s each on 16 vCPUs (AMD EPYC, Intel Xeon).", "levels of the glass in the DFT code, once with HSE06 and twice with dielectric-dependent PBE0, 6 runs (129 atoms): 253 to 499 s each on 16 vCPUs (AMD EPYC).", "melt and quench of the insulator on the channel with PET-MAD, 10 runs (314 atoms): 795 to 2,002 s each on 16 vCPUs (AMD EPYC, Intel Xeon).", "r²SCAN relaxation of the stack in the DFT code, 10 runs (404 atoms): 683 to 1,502 s each on 16 vCPUs (AMD EPYC, Intel Xeon)."]}